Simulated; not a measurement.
{"formula": "Ca4Au5Ge2", "space_group": "P2/m", "property": "orbital make-up of the electronic states", "method": {"name": "r²SCAN, with Löwdin's projections of the states", "program": "our DFT code", "known_error": "In our tests on 61 crystals, our DFT code and VASP agreed within 0.05 eV on a centre and 1 point on a share nine times in ten, but another choice of orbitals often changes a share by 10 to 60% of itself, and typically moves a centre by 0.1 eV, or by 0.3 for an early metal's d and 0.7 for a metal's p."}, "notes": ["Our DFT code projects the states on free atoms' orbitals, made orthogonal by Löwdin's method, and our own script averages over energy, so counts and shares are approximate.", "A shell's centre is the mean energy of the middle 80% of its filled states, over all its element's atoms, and its marks are the means around their 10% and 90% points. Its count includes its share of the bonds, so a formally empty shell has one too.", "Energies are from the Fermi level, and states are counted down to −12 eV, or −17 for Ge 4s and Ge 4p. A shell may have gaps between its marks, so its centre is a mean and needn't be a level. Weight in a distant band can pull a mark far out, and the centre too.", "Densities of states are of both spins, and are converged to about 5%, except beside narrow peaks and in dips. Those at the Fermi level are averaged over about 0.1 eV, so beside a steep edge they take in its tail.", "The empty d shell of Ca is projected on for the shares, and not for the counts.", "The d shell of Ca is wide enough to take in part of the neighbours' states, so its weight at the Fermi level can be too high.", "These states are calculated without spin–orbit coupling, which would split Au 5d."], "caution": "Some of these results are doubtful; see the notes after them.", "values": {"filled_shells": {"Au 5d": {"electrons_per_atom": 9.8, "centre_eV": -4.69, "lower_mark_eV": -5.7, "upper_mark_eV": -3.5}, "Ge 4s": {"electrons_per_atom": 1.6, "centre_eV": -8.51, "lower_mark_eV": -10.6, "upper_mark_eV": -2.5}, "Ge 4p": {"electrons_per_atom": 3.5, "centre_eV": -2.71, "lower_mark_eV": -6.3, "upper_mark_eV": -0.5}}, "states_at_the_fermi_level_per_eV_per_atom": 0.4, "mean_states_per_eV_per_atom_in_ranges_from_the_fermi_level": {"−1.5 to 0 eV": 0.39, "−0.3 to 0 eV": 0.4, "0 to 0.3 eV": 0.38, "0 to 1.5 eV": 0.41}, "shares_at_the_fermi_level_percent": {"Ca 3d": 28, "Ge 4p": 23, "Au 5d": 8, "Ge 4s": 2, "the rest": 40}, "states_at_the_fermi_level_per_eV_per_atom_of_its_element": {"Ca 3d": 0.3, "Au 5d": 0.071, "Ge 4s": 0.035, "Ge 4p": 0.5}}, "structure": {"cell": {"a": 7.045, "b": 4.158, "c": 8.493, "beta": 94.26}, "sites": [["Ca", "2m", 0.2488, 0, 0.5911], ["Ca", "2m", 0.2828, 0, 0.1229], ["Au", "1b", 0, 0.5, 0], ["Au", "2n", 0.0513, 0.5, 0.3345], ["Au", "2n", 0.3454, 0.5, 0.8602], ["Ge", "2n", 0.4248, 0.5, 0.3658]], "relaxed_in": "r²SCAN", "starting_structure": "a calculated one from the Alexandria database"}, "ground_state": {"method": "r²SCAN", "program": "our DFT code", "energy_above_hull_meV_per_atom": 91, "magnetic_order": "none"}, "notes_on_the_results": {"notes": ["Within 1.5 eV of the Fermi level the density of states, per eV and atom and averaged over about 0.1 eV, is highest (0.51) at +1.20 eV. Within 1.5 eV of the Fermi level it is lowest (0.30) at the lower end of that range.", "The rest of the states lies in shells that aren't named, such as most elements' outer s, or in no orbital, as between the atoms. At the Fermi level it is so large that the named shells are a poor description. Most metals' empty p shells aren't projected on, so their neighbours' counts and shares take in part of that weight."]}, "run_times": {"this_property": ["Our DFT code, r²SCAN single point with density of states, 2 runs (11 atoms, 225 k-points, 1,280-point k-mesh for the density of states): 44 to 79 s each on 16 vCPUs.", "Of these, the runs added for the analysis of the shells (methods run: r²SCAN) used 21 vCPU-minutes.", "Of these, the runs added for the analysis of the Fermi level (methods run: r²SCAN) used 12 vCPU-minutes.", "A calculation may also rest on runs that weren't added for it."]}}